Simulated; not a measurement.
{"series": "Loss of NHMe from Ti(NHMe)Z3 as a radical, in the gas", "what_changes": "the ligand Z, which stays", "about": "These values are gathered from the members' own records, and the series may have further members that aren't given here. A pair of members is compared in the methods that have both. The methods disagree on it if two put it in opposite orders, each by more than any stated margin, and it's otherwise too close to tell if one is within that margin. Signs are counted likewise. A percentage is null where the mean size is within the margin. Agreement between methods doesn't show that they're right.", "quantities": [{"quantity": "the reaction's enthalpy at 298 K, in kJ/mol", "methods_and_checks": ["Single points, in Gaussian bases, on PBE0-D3(BJ) structures, with shared vibrational and spin–orbit terms. CCSD(T) is in a triple-zeta basis, with MP2's correction to quadruple zeta. A member may never have been made. The check that follows covers only the members that are marked as within it. On 30 measured transition metals' bond enthalpies (nearly all to F, Cl or methyl, and none of them to Zr or Hf), ωB97M-V is off by a mean of 18 kJ/mol (4.8%), and passes the marks that were set beforehand."], "members": [{"member": "TiCl3(NHMe) (Z = Cl)", "note": "ωB97M-V's reaction energy is 33 kJ/mol below CCSD(T)'s 340 (both electronic), so the main value is unsure.", "ωB97M-V": 295.5, "PBE0-D3(BJ)": 303.8, "r²SCAN-D4": 323.9, "ωB97M(2)": 325.2, "CCSD(T)": 328.8}, {"member": "Ti(NHMe)4 (Z = NHMe, methylamido)", "note": "ωB97M-V's reaction energy is 27 kJ/mol below CCSD(T)'s 366 (both electronic), so the main value is unsure.", "ωB97M-V": 326.1, "PBE0-D3(BJ)": 325.0, "r²SCAN-D4": 334.0, "ωB97M(2)": 346.7, "CCSD(T)": 353.6}, {"member": "Ti(NHMe)(NMe2)3 (Z = NMe2, dimethylamido)", "note": "ωB97M-V's reaction energy is 29 kJ/mol below CCSD(T)'s 376 (both electronic), so the main value is unsure.", "ωB97M-V": 336.1, "PBE0-D3(BJ)": 334.9, "r²SCAN-D4": 343.9, "ωB97M(2)": 359.1, "CCSD(T)": 365.3}, {"member": "Ti(NHMe)(OMe)3 (Z = OMe, methoxo)", "ωB97M-V": 296.4, "PBE0-D3(BJ)": 299.1, "r²SCAN-D4": 313.9, "ωB97M(2)": 313.8, "CCSD(T)": 317.8}], "agreement": {"margin": 4.0, "all methods": {"on_each_member's_sign": {"agree": 4, "disagree": 0}, "on_each_pair's_order": {"agree": 5, "disagree": 0, "too_close_to_tell": 1}}, "PBE0-D3(BJ) against ωB97M-V": {"on_each_member's_sign": {"agree": 4, "disagree": 0}, "on_each_pair's_order": {"agree": 5, "disagree": 0, "too_close_to_tell": 1}, "mean_difference": 2.17, "mean_absolute_difference_as_percent_of_the_mean_size": 1.1, "mean_absolute_difference_in_changes_between_members_as_percent_of_their_mean_size": 21.3}, "r²SCAN-D4 against ωB97M-V": {"on_each_member's_sign": {"agree": 4, "disagree": 0}, "on_each_pair's_order": {"agree": 5, "disagree": 0, "too_close_to_tell": 1}, "mean_difference": 15.4, "mean_absolute_difference_as_percent_of_the_mean_size": 4.9, "mean_absolute_difference_in_changes_between_members_as_percent_of_their_mean_size": 47.1}, "ωB97M(2) against ωB97M-V": {"on_each_member's_sign": {"agree": 4, "disagree": 0}, "on_each_pair's_order": {"agree": 5, "disagree": 0, "too_close_to_tell": 1}, "mean_difference": 22.7, "mean_absolute_difference_as_percent_of_the_mean_size": 7.2, "mean_absolute_difference_in_changes_between_members_as_percent_of_their_mean_size": 25.9}, "CCSD(T) against ωB97M-V": {"on_each_member's_sign": {"agree": 4, "disagree": 0}, "on_each_pair's_order": {"agree": 5, "disagree": 0, "too_close_to_tell": 1}, "mean_difference": 27.9, "mean_absolute_difference_as_percent_of_the_mean_size": 8.9, "mean_absolute_difference_in_changes_between_members_as_percent_of_their_mean_size": 24.7}}}, {"quantity": "the length of the bond that breaks, in Å", "methods_and_checks": ["Relaxed in PBE0-D3(BJ), in the DFT code. On 33 measured gas-phase bond lengths, PBE0-D3(BJ) is off by a mean of 0.009 Å (0.5%), and passes the marks that were set beforehand."], "members": [{"member": "TiCl3(NHMe) (Z = Cl)", "PBE0-D3(BJ)": 1.829}, {"member": "Ti(NHMe)4 (Z = NHMe, methylamido)", "PBE0-D3(BJ)": 1.902}, {"member": "Ti(NHMe)(NMe2)3 (Z = NMe2, dimethylamido)", "PBE0-D3(BJ)": 1.913}, {"member": "Ti(NHMe)(OMe)3 (Z = OMe, methoxo)", "PBE0-D3(BJ)": 1.885}]}]}